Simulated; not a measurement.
{"formula": "Y2Ir3CuGe4", "space_group": "P-4m2", "property": "plasma frequency and Fermi velocity", "method": {"name": "r²SCAN", "program": "The DFT code and BoltzTraP2 26.3.1", "known_error": "In our tests on 28 metals, its plasma frequencies missed the measured ones by 13% in the median and were mostly too high, most of all in the magnets Fe and FeSn, at 1.7 and 2.6 times the measured."}, "notes": ["BoltzTraP2 interpolated the bands from 288 irreducible k-points. The sums over the Fermi surface are at 300 K, without spin–orbit coupling. The plasma frequency is Drude's, unscreened. All electrons are taken to have one mean free path λ, which isn't calculated. Correlations that make electrons heavier are left out."], "values": {"plasma_frequency_eV": 4.23, "rms_fermi_velocity_1e5_m_per_s": 5.33, "resistivity_times_mean_free_path_1e-16_ohm_m2": 15.5, "lowest_plasma_frequency_eV": 2.29, "highest_plasma_frequency_eV": 4.92, "resistivity_times_mean_free_path_along_best_axis_1e-16_ohm_m2": 11.5, "resistivity_times_mean_free_path_along_worst_axis_1e-16_ohm_m2": 52.3}, "structure": {"cell": {"a": 4.183, "c": 10.1}, "sites": [["Y", "2g", 0, 0.5, 0.2533], ["Ir", "1a", 0, 0, 0], ["Ir", "2g", 0, 0.5, 0.6293], ["Cu", "1b", 0.5, 0.5, 0], ["Ge", "1c", 0.5, 0.5, 0.5], ["Ge", "1d", 0, 0, 0.5], ["Ge", "2g", 0, 0.5, 0.8679]], "relaxed_in": "r²SCAN", "starting_structure": "a calculated one from the Alexandria database"}, "ground_state": {"method": "r²SCAN", "program": "dft", "energy_above_hull_meV_per_atom": 53, "magnetic_order": "none"}, "notes_on_the_results": {"notes": ["The plasma frequency is 4.92 eV in the ab plane and 2.29 along c, with a root mean square of 4.23. On their own k-mesh, these sums have 0.43 states per eV and atom at the Fermi level.", "The resistivity times λ is 11.5 × 10⁻¹⁶ Ω m² in the ab plane and 52.3 along c, with a harmonic mean of 15.5."]}, "run_times": {"this_property": ["r²SCAN single point with band energies (10 atoms, 256 k-points, bands at 50 k-points): 26 s on 4 vCPUs (AMD EPYC).", "r²SCAN single point with band energies, 4 runs (10 atoms, 256 k-points): from 15 s (bands at 126 k-points) to 29 s (bands at 320 k-points) on 16 vCPUs (AMD EPYC), summing to 94 s.", "BoltzTraP2, band interpolation and Boltzmann transport, 3 runs (10 atoms): from 4 s (7 bands, 50 irreducible k-points) to 5 s (8 bands, 288 irreducible k-points) on 4 vCPUs (Intel Xeon), summing to 14 s.", "Together these used 28 vCPU-minutes."]}}